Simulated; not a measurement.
{"formula": "ScFePt2", "space_group": "P4/mmm", "property": "magnetic moments under pressure", "method": {"name": "r²SCAN, from cells of slightly less and more volume with the shape and atoms relaxed, at 0 K", "program": "dft", "known_error": "In our tests of r²SCAN on three strongly magnetic metals, the net moment's fall with pressure was within 12% of the measured one in two of them, but three times too small in YFe₂, and in 29 crystals whose d ln m/d ln V was 1 or more, another meta-GGA found no magnetic order in half, and typically differed by a factor of two in the rest."}, "notes": ["The values leave out spin–orbit coupling.", "The remaining notes are on the crystal's structure and ground state.", "r²SCAN puts the magnetic metals Cr, Fe and Co too low in energy beside many of their compounds, so one that has been made can seem unstable, most of all where that element is among its competing phases.", "r²SCAN can give a metal moments that are too large, or that the real one lacks, and can choose the wrong order."], "values": {"log_moment_slope_with_log_volume": 0.6, "hydrostatic_bulk_modulus_GPa": 175}, "structure": {"cell": {"a": 4.051, "c": 3.746}, "sites": [["Sc", "1a", 0, 0, 0], ["Fe", "1c", 0.5, 0.5, 0], ["Pt", "2e", 0, 0.5, 0.5]], "relaxed_in": "r²SCAN", "starting_structure": "a calculated one from the Alexandria database"}, "ground_state": {"method": "r²SCAN", "program": "dft", "energy_above_hull_meV_per_atom": 69, "magnetic_order": "antiferromagnetic"}, "notes_on_the_results": {"notes": ["With 2% less and more volume (steps of 0.02 in ln V), and the shape and atoms relaxed, in the same magnetic order, the pressure changes by +3.67 and −3.34 GPa, which is a bulk modulus of 175 GPa. Each 1% of volume changes a by 0.37% and c by 0.25%.", "The integral of the spin density's size, which is 0.86 μB per atom, changes by −1.22% when squeezed and by +1.16% when stretched, so d ln m/d ln V is 0.60."]}, "run_times": {"this_property": ["r²SCAN relaxation in a fixed cell, 5 runs (8 atoms, 648 k-points, spin-polarised, 1 step): 14 to 19 s each on 16 vCPUs (Intel Xeon), summing to 82 s."]}}